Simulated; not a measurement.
{"step": "CH2C(O)CHC(CH2)O* + O* → CH2C(O)CHC(CH)O* + OH*", "face": "Rh(211)", "about": "Part of a network of reactions for the thermal atomic layer deposition of Rh on itself. The slab was cut from the crystal at rev-vdW-DF2's lattice (a = 3.811 Å), and is 8.4 Å thick, with its lowest 50% of atoms held. It has (111) terraces three atoms wide, between (100) steps. In rev-vdW-DF2's tests of this slab with Cl, CO and an adatom, a finer k-mesh than the energies' moved an energy of adsorption by up to 0.02 eV (1.3%), a wider cell (where the site was the same) by 0.006 eV (0.4%), and more held layers by 0.03 eV (1.7%), where the percentages are of those energies' mean size. The clean slab has no moment in rev-vdW-DF2, but r²SCAN+rVV10 has a magnetic state that is 2 meV an atom lower, which isn't used.", "method": "Plane-wave PAW DFT in our DFT code. rev-vdW-DF2 made the structures and vibrations, from starts that learned potentials proposed, and r²SCAN+rVV10, optB88-vdW and RPBE are single points on those structures. optB88-vdW is close kin to rev-vdW-DF2, so their agreement shows little, and RPBE has no dispersion, so it binds large fragments too weakly. A star marks what is adsorbed. Each fragment is alone in its cell on a clean face, where a film that grows is crowded and rough. Energies are electronic, with no zero-point energy unless they say so. The slab is Rh72, with its lowest 36 atoms held, in a cell of 1.07 nm² by 25 Å, with a dipole correction. Its k-mesh is 2×2 shifted for structures and 3×3 for energies, which are extrapolated from a Gaussian smearing of 0.2 eV. Each energy had a search for lower electronic states. rev-vdW-DF2's also tested for a magnet, and the other methods have spin only where it found one. Wavenumbers are with the slab held still, so by the reduced mass the stretch of a bond to one of its atoms is too low, by up to about half where that atom is much the lighter. Reactants and products are each at their lowest found, and apart, from runs that aren't among those timed here. Atoms count as bonded within 1.22 times the sum of their covalent radii plus 0.1 Å, and hollows of different stacking aren't told apart.", "search": "The learned potential PET-MAD began 18 scans and 40 guesses with the bonds half made, and refined the lowest, which it also tried at 24 other places. Another learned potential climbed from 32 copies of the lowest tops. DFT tried 4 of the lowest paths, and a lower one may exist. Moves between sites and conformers are taken to be faster than the step. One calculator jumped between all these structures, which is the likely cause of any warning on its trajectory's energy.", "known_errors": ["Against 15 barriers of small molecules on Ru, Rh, Ir and NiAl, derived from measurements (three are those of functionals that match molecular beams, one of them RPBE), the mean absolute error was 0.41 eV (46% of the mean size) in rev-vdW-DF2, 0.50 (55%) in r²SCAN+rVV10, 0.35 (39%) in optB88-vdW and 0.16 (18%) in RPBE. On average rev-vdW-DF2 put the 7 from the gas 0.56 eV (77%) too low, the 5 splittings on the surface 0.29 eV (31%) too low and the 3 recombinations 0.28 eV (22%) too high. In rev-vdW-DF2, 29 differences between them of over 0.2 eV (0.87 on average) were 58% off, and 86% had the right sign. So rev-vdW-DF2 missed our pass mark (0.2 eV and 25%, with differences under 50% off and 85% right in sign). RPBE met it. Trends between faces are barely tested. No measured case had a halogen, a precursor or a large ligand, or was on Mo or a silicide.", "A random 162 steps were searched again on PET-MAD alone, about three times as hard and from another seed. In rev-vdW-DF2 its top was over 0.1 eV lower (about 14% of a typical barrier) in 24, and that much higher in 11. Only 10 of the lower ones were converged saddles that lead to the products, and those were at most 0.5 eV lower.", "As a test of the program alone, VASP made r²SCAN+rVV10 single points on the same structures for 1099 steps of smaller fragments without spin. Its barriers differed from our DFT code's by a mean 0.004 eV (0.6% of their mean size), and by at most 0.03."], "outcome": "The top is a saddle that was converged on DFT's forces, with a negative curvature along its mode. DFT relaxations from its two sides gave the structures before and after it. Those could stop at 0.05 eV/Å, so either may be a shelf and no true minimum.", "top_above_the_reactants_eV": {"rev-vdW-DF2": 1.42, "r²SCAN+rVV10": 1.47, "optB88-vdW": 1.49, "RPBE": 1.52, "range": "0.10 eV, 7% of their mean size (0.07 eV without RPBE)"}, "reaction_energy_eV": {"rev-vdW-DF2": -0.19, "r²SCAN+rVV10": -0.31, "optB88-vdW": -0.11, "RPBE": -0.03, "range": "0.28 eV, 175% of their mean size (0.20 eV without RPBE)", "signs": "too near zero to tell"}, "rates": {"about": "By transition-state theory, at kT/h over the highest in free energy of the top and the two sides, with no tunnelling, diffusion or count of equivalent paths. Where two fragments meet, a constant is per site, and is to be multiplied by both coverages. The adsorbate's atoms vibrate harmonically on a rigid slab, with imaginary modes and those under 50 cm⁻¹ raised to that, which understates the entropy of what is loosely bound.", "°C": [200, 300, 400], "forward": {"rev-vdW-DF2_zero_point_change_to_the_top_eV": -0.16, "rev-vdW-DF2_prefactor_over_the_top_at_300_°C_per_s": "3.4e+12", "log10_rate_constant_per_s": {"rev-vdW-DF2": [-0.9, 1.4, 3.1], "r²SCAN+rVV10": [-1.5, 1.0, 2.7], "optB88-vdW": [-1.7, 0.8, 2.6], "RPBE": [-2.0, 0.6, 2.4], "range": [1.1, 0.8, 0.7], "range_without_RPBE": [0.8, 0.6, 0.5]}}, "backward": {"rev-vdW-DF2_zero_point_change_to_the_top_eV": -0.15, "rev-vdW-DF2_prefactor_over_the_top_at_300_°C_per_s": "3.3e+12", "log10_rate_constant_per_s": {"rev-vdW-DF2": [-3.1, -0.4, 1.6], "r²SCAN+rVV10": [-5.0, -1.9, 0.3], "optB88-vdW": [-3.0, -0.3, 1.7], "RPBE": [-2.4, 0.2, 2.1], "range": [2.6, 2.1, 1.8], "range_without_RPBE": [2.0, 1.6, 1.4]}}}, "in_rev-vdW-DF2": {"apart": {"CH2C(O)CHC(CH2)O*": "C to 1 Rh (×3); O to 1 Rh (×2)", "O*": "O to 2 Rh", "CH2C(O)CHC(CH)O*": "C to 2 Rh; O to 1 Rh (×2); C to 1 Rh (×2)", "OH*": "O to 2 Rh"}, "along_the_path": {"before": {"eV_against_the_top_on_the_structures_mesh": -1.26, "parting_C1–H3_Å": 1.09, "forming_H3–O13_Å": 2.42, "bonded": "C to 1 Rh (×3); O to 1 Rh (×2); O to 2 Rh"}, "top": {"eV_against_the_top_on_the_structures_mesh": 0.0, "parting_C1–H3_Å": 1.61, "forming_H3–O13_Å": 1.11, "bonded": "C to 1 Rh (×3); O to 1 Rh (×2); O to 2 Rh"}, "after": {"eV_against_the_top_on_the_structures_mesh": -0.23, "parting_C1–H3_Å": 2.56, "forming_H3–O13_Å": 0.98, "bonded": "C to 1 Rh (×3); O to 1 Rh (×2); O to 2 Rh"}}, "at_the_top": {"bonds_to_the_slab_Å": {"C1–Rh(s)": [2.0], "O5–Rh(s)": [2.06], "C6–Rh(s)": [2.14], "C9–Rh(s)": [2.12], "O12–Rh(s)": [2.08], "O13–Rh(s)": [2.01, 2.03]}, "own_bonds_Å": {"C1–C4": 1.46, "C4–O5": 1.32, "C4–C6": 1.46, "C6–C8": 1.47, "C8–C9": 1.45, "C8–O12": 1.31}, "bader_charge_e": -1.41, "bader_charges_e": {"C1": -0.28, "C4": 0.65, "O5": -1.02, "C6": -0.11, "C8": 0.67, "C9": -0.13, "O12": -1.03, "O13": -0.91}, "work_function_eV": {"clean": 5.15, "with_it": 5.2}, "d_band_centre_of_the_bonded_atoms_when_clean_eV": -1.71, "largest_move_of_a_slab_atom_Å": 0.15, "wavenumbers_cm-1": "751i 99 110 157 241 299 312 316 316 358 375 402 406 474 504 567 582 625 653 708 809 853 912 917 945 981 1006 1091 1111 1213 1234 1252 1277 1347 1392 2961 2990 3033 3095", "structure_Å": "C1 0.00 0.00 1.25; H2 -0.53 0.72 1.89; H3 -1.03 -1.23 1.20; C4 1.42 -0.18 1.54; O5 2.11 0.89 1.90; C6 2.08 -1.47 1.39; H7 1.44 -2.36 1.43; C8 3.51 -1.75 1.61; C9 4.49 -0.77 2.04; H10 5.40 -1.23 2.46; H11 4.12 0.11 2.57; O12 3.91 -2.97 1.36; O13 -1.80 -2.04 1.24; Rh(s) 0.27 0.65 -0.63; Rh(s) 2.73 1.56 0.05; Rh(s) 2.39 -1.04 -0.69; Rh(s) 4.89 -0.18 0.04; Rh(s) 4.51 -2.76 -0.62; Rh(s) -3.45 -1.85 0.08; Rh(s) -1.39 -3.61 0.07"}}, "run_times": ["a search for a fragment's poses with the learned potential PET-MAD (84 atoms): 501 s on 16 vCPUs (AMD EPYC).", "a search for a step's saddles with the learned potential PET-MAD (85 atoms): 1,734 s on 16 vCPUs (AMD EPYC).", "rev-vdW-DF2 search for a saddle and its ends in our DFT code, with the learned potential PET-MAD choosing the steps, 2 runs (85 atoms): 556 to 879 s each on 16 vCPUs (AMD EPYC).", "rev-vdW-DF2 relaxation of a slab in our DFT code (72 atoms): 34 s on 16 vCPUs (AMD EPYC).", "rev-vdW-DF2 single point on a slab in our DFT code, with a search for lower electronic states, 3 runs (72 to 85 atoms): 25 to 780 s each on 16 vCPUs (AMD EPYC).", "r²SCAN+rVV10 single point on a slab in our DFT code, with a search for lower electronic states, 2 runs (72 to 85 atoms): 122 to 167 s each on 16 vCPUs (AMD EPYC).", "optB88-vdW single point on a slab in our DFT code, with a search for lower electronic states, 2 runs (72 to 85 atoms): 38 to 62 s each on 16 vCPUs (AMD EPYC).", "RPBE single point on a slab in our DFT code, with a search for lower electronic states, 2 runs (72 to 85 atoms): 29 to 53 s each on 16 vCPUs (AMD EPYC).", "searches for saddles and their ends with a learned potential, and not DFT (85 atoms): 23 s on one shared H100.", "rev-vdW-DF2 force constants of an adsorbate by finite differences in our DFT code, 3 runs (85 atoms): 500 to 1,155 s each on 16 vCPUs (AMD EPYC, Intel Xeon)."]}